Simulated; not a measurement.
{"formula": "C", "space_group": "P6_3/mmc", "property": "the elastic constants, and the bulk, shear and Young's moduli", "method": {"name": "small strains, starting from the crystal as relaxed in LAK", "program": "VASP 6.6.1", "run_in": "LAK", "as_run": ["VASP strained the relaxed crystal, in LAK."], "by_quantity": ["bulk modulus: LAK, Hill's mean"], "in_general": "The cell is strained slightly along each independent direction, its atoms are relaxed, and the elastic constants are read from the stresses, in the ground state's own method and magnetic order. The moduli are Hill's means for a dense polycrystal at 0 K. They say how a perfect crystal gives at first, and nothing of when it yields or breaks. Our DFT code, VASP or ABINIT gives the forces and stresses, and our own scripts fit the constants to them. Outside our DFT code they also relax the atoms, and they correct VASP's stress for its cutoff."}, "notes": ["VASP strained the relaxed crystal, in LAK."], "caution": "Some of these results are doubtful; see the notes after them.", "structure": {"cell": {"a": 2.461, "c": 7.022}, "sites": [["C", "2b", 0, 0, 0.25], ["C", "2c", "1/3", "2/3", 0.25]], "relaxed_in": "LAK", "starting_structure": "a measured one from the Crystallography Open Database"}, "values": {"bulk_modulus_in_GPa": 152, "shear_modulus_in_GPa": 114, "Young's_modulus_in_GPa": 274}, "notes_on_the_results": {"notes": ["Elastic constants in GPa (atoms relaxed under strains of about 1%, x along a and y in the plane of a and b): C₁₁ = 1054, C₁₂ = 164, C₁₃ = −4.0, C₃₃ = 33.3, C₄₄ = 2.4.", "A polycrystal, by Hill's mean: bulk modulus 152 GPa, shear modulus 114 GPa, Young's modulus 274 GPa, Poisson's ratio 0.20. The crystal is so anisotropic that the mean is only a rough guide, since Reuss's and Voigt's bounds put the bulk modulus between 31.2 and 273 GPa and the shear modulus between 5.7 and 222 GPa."]}, "run_times": {"this_calculation": ["The learned potential PET-OMat, finite-difference Hessian to precondition DFT's relaxation, 5 runs (4 atoms): 1 to 9 s each on 4 vCPUs (AMD EPYC), summing to 20 s.", "VASP, LAK relaxation in a fixed cell for the elastic constants, 5 runs (4 atoms, 9,900 k-points): from 50 s (1 step) to 46 min (12 steps) on 16 vCPUs, summing to 58 min.", "VASP, LAK single point for the elastic constants (4 atoms, 9,900 k-points): 60 s on 4 vCPUs (Intel Xeon).", "Together these used 15 vCPU-hours."]}}